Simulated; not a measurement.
{"formula": "Rb3Se2S", "space_group": "P-62m", "property": "effective masses", "method": {"name": "r²SCAN+rVV10 without spin–orbit coupling or phonons, as the bare bands' conductivity masses, averaged over each edge's carriers at 300 K", "program": "The DFT code and BoltzTraP2 26.3.1", "known_error": "In our tests against HSE06 with spin–orbit coupling, r²SCAN's mean masses were 8% off for the electrons of 12 semiconductors and 13% off for the holes of nine, which were mostly too light."}, "notes": ["A carrier's mass is the harmonic mean over directions.", "The distance to the next band is the least at one k-point, among the states within 0.1 eV of the edge.", "Spin–orbit coupling splits a degenerate valence top, and can make the holes' density-of-states mass lighter.", "The remaining notes are on the crystal's structure and ground state.", "The gap in r²SCAN+rVV10 is typically 20 to 30% too narrow, by our tests."], "values": {"electron_mass_mₑ": 0.42, "electron_masses_by_direction_mₑ": {"in the ab plane": 2.1, "along c": 0.16}, "electron_density_of_states_mass_mₑ": 0.81, "effective_density_of_conduction_states_at_300_K_per_cm3": 1.8e+19, "conduction_bottom_at": "A", "distance_to_the_next_conduction_band_eV": 0.24, "hole_mass_mₑ": 2.8, "hole_masses_by_direction_mₑ": {"in the ab plane": 8.7, "along c": 1.2}, "hole_density_of_states_mass_mₑ": 5.2, "effective_density_of_valence_states_at_300_K_per_cm3": 3e+20, "valence_top_at": "Γ", "distance_to_the_next_valence_band_eV": 0.0}, "structure": {"cell": {"a": 9.096, "c": 6.134}, "sites": [["Rb", "3f", 0.2992, 0, 0], ["Rb", "3g", 0.6527, 0, 0.5], ["Se", "4h", "1/3", "2/3", 0.1968], ["S", "2e", 0, 0, 0.3267]], "relaxed_in": "r²SCAN+rVV10", "starting_structure": "a calculated one from the Open Quantum Materials Database"}, "ground_state": {"method": "r²SCAN+rVV10", "program": "dft", "energy_above_hull_meV_per_atom": 8, "magnetic_order": "none"}, "notes_on_the_results": {"notes": ["Two bands meet at the valence top, to within 5 meV."]}, "run_times": {"this_property": ["r²SCAN+rVV10 single point with band energies (12 atoms, 36 k-points, bands at 20 k-points): 32 s on 4 vCPUs (Intel Xeon).", "r²SCAN+rVV10 single point with band energies, 5 runs (12 atoms, 36 k-points): from 18 s to 53 s (both of those: bands at 320 k-points) on 16 vCPUs, summing to 2.7 min.", "BoltzTraP2, band interpolation and Boltzmann transport (12 atoms, 8 bands, 536 irreducible k-points): 12 s on 4 vCPUs (Intel Xeon).", "Together these used 46 vCPU-minutes."]}}